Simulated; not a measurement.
{"formula": "Rb2TiO3", "space_group": "Cmce", "property": "electric field gradients and quadrupole couplings", "method": {"name": "r²SCAN", "program": "dft", "known_error": "In our tests on 74 crystals, 83 quadrupole couplings of various elements lay typically 10% from the measured ones, and within 25% four times in five, though small ones can be far off."}, "notes": ["The gradients are for atoms at rest. Vzz is the tensor's principal value of largest size. A coupling is the size of eQVzz/h, for the isotope's tabulated quadrupole moment Q (Stone, IAEA, INDC(NDS)-0833, 2021). A site's number counts its element's sites in the structure's order.", "The remaining notes are on the crystal's structure and ground state.", "A real form can lie above another if it is made at high pressure or temperature. DFT can also misrank two forms, as r²SCAN puts rutile above anatase, and hcp Co above bcc.", "In a wide-gap oxide of Ti, V, Nb, Ta, Mo or W, the gap in r²SCAN is typically 0 to 15% below the measured edge of absorption, by our tests."], "caution": "Some of these results are doubtful; see the notes after them.", "values": {"sites": {"Rb1": {"Vzz_1e21_V_per_m2": 1.68, "asymmetry": 0.48, "isotope": "87Rb", "quadrupole_coupling_size_MHz": 5.43, "highest_NQR_line_MHz": 2.82}, "Rb2": {"Vzz_1e21_V_per_m2": -4.22, "asymmetry": 0.57, "isotope": "87Rb", "quadrupole_coupling_size_MHz": 13.6, "highest_NQR_line_MHz": 7.17}, "Ti": {"Vzz_1e21_V_per_m2": -3.15, "asymmetry": 0.97, "Vzz_axis": "at 32° to its shortest bond (to O)", "isotope": "49Ti", "quadrupole_coupling_size_MHz": 18.8, "highest_NQR_line_MHz": 3.63}, "O1": {"Vzz_1e21_V_per_m2": 1.19, "asymmetry": 0.84, "isotope": "17O", "quadrupole_coupling_size_MHz": 0.737, "highest_NQR_line_MHz": 0.2}, "O2": {"Vzz_1e21_V_per_m2": 1.81, "asymmetry": 0.68, "isotope": "17O", "quadrupole_coupling_size_MHz": 1.12, "highest_NQR_line_MHz": 0.313}, "O3": {"Vzz_1e21_V_per_m2": 1.53, "asymmetry": 0.67, "isotope": "17O", "quadrupole_coupling_size_MHz": 0.948, "highest_NQR_line_MHz": 0.265}}}, "structure": {"cell": {"a": 6.008, "b": 11.936, "c": 13.338}, "sites": [["Rb", "8f", 0, 0.0578, 0.1368], ["Rb", "8f", 0, 0.131, 0.5738], ["Ti", "8f", 0, 0.2456, 0.33], ["O", "8e", 0.25, 0.2775, 0.25], ["O", "8f", 0, 0.1018, 0.362], ["O", "8f", 0, 0.1684, 0.9378]], "relaxed_in": "r²SCAN", "starting_structure": "a calculated one from the Materials Project"}, "ground_state": {"method": "r²SCAN", "program": "dft", "energy_above_hull_meV_per_atom": 6, "magnetic_order": "none"}, "notes_on_the_results": {"notes": ["Where the asymmetry is near 1, Vzz's sign and axis say little.", "The remaining notes are on the crystal's structure and ground state.", "The crystal lies 6 meV per atom above another structure of this formula, one built by analogy with a form of K₂TiO₃, in space group Cmcm."]}, "run_times": {"this_property": ["r²SCAN single point with electric field gradients (24 atoms, 108 k-points): 9 s on 16 vCPUs (AMD EPYC)."]}}